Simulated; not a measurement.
{"formula": "Mn5SnO8", "space_group": "C2", "property": "electric field gradients and quadrupole couplings", "method": {"name": "r²SCAN+U (U = 1.7 eV on Mn)", "program": "dft", "known_error": "In our tests on 74 crystals, none a known magnet or with a U, 83 quadrupole couplings lay typically 10% from the measured ones, but small ones can be far off, and in four salts with nearly degenerate d orbitals Fe's Mössbauer splittings were mostly 1.6 to 3 times too large."}, "notes": ["The gradients are for atoms at rest. Vzz is the tensor's principal value of largest size. A coupling is the size of eQVzz/h, for the isotope's tabulated quadrupole moment Q (Stone, IAEA, INDC(NDS)-0833, 2021). A site's number counts its element's sites in the structure's order.", "Spin–orbit coupling is left out, which can move the gradients at and beside Sn. In our tests it moved some heavy elements' by next to nothing, and Bi's in Bi₂Se₃ by over half.", "The gradients are those of the magnetic state, whose order, uneven filling of the orbitals or slight distortion can give a site a gradient or an asymmetry that the structure's symmetry forbids. Where it makes a site's atoms differ, the largest is given. An NQR line leaves out the hyperfine field of that order, which would split it.", "The remaining notes are on the crystal's structure and ground state.", "In our tests on oxides, the gap in r²SCAN with a U missed measured ones by 0.5 eV on average, and was about as often too wide as too narrow.", "r²SCAN+U can choose the wrong magnetic order, or give one to a crystal that really has none."], "caution": "The crystal's structure or ground state is in some doubt; see the notes after the results.", "structure": {"cell": {"a": 8.49, "b": 8.601, "c": 6.148, "beta": 132.31}, "sites": [["Mn", "2a", 0, 0, 0], ["Mn", "4c", 0.006, 0.3819, 0.7483], ["Mn", "4c", 0.2412, 0.1397, 0.7362], ["Sn", "2b", 0, 0.7748, 0.5], ["O", "4c", 0.0233, 0.1358, 0.7513], ["O", "4c", 0.0235, 0.6337, 0.2652], ["O", "4c", 0.2402, 0.4064, 0.2339], ["O", "4c", 0.2398, 0.3595, 0.7238]], "relaxed_in": "r²SCAN+U (U = 1.7 eV on Mn)", "starting_structure": "a calculated one from the Materials Project"}, "values": {"sites": {"Mn1": {"Vzz_1e21_V_per_m2": 0.78, "asymmetry": 0.53, "Vzz_axis": "at 89° to its shortest bond (to O)", "isotope": "55Mn", "quadrupole_coupling_size_MHz": 6.24, "highest_NQR_line_MHz": 1.79}, "Mn2": {"Vzz_1e21_V_per_m2": -2.15, "asymmetry": 0.58, "Vzz_axis": "at 34° to its shortest bond (to O)", "isotope": "55Mn", "quadrupole_coupling_size_MHz": 17.1, "highest_NQR_line_MHz": 4.86}, "Mn3": {"Vzz_1e21_V_per_m2": 1.35, "asymmetry": 0.3, "Vzz_axis": "at 72° to its shortest bond (to O)", "isotope": "55Mn", "quadrupole_coupling_size_MHz": 10.8, "highest_NQR_line_MHz": 3.19}, "Sn": {"Vzz_1e21_V_per_m2": -1.22, "asymmetry": 0.44}, "O1": {"Vzz_1e21_V_per_m2": 5.02, "asymmetry": 0.41, "isotope": "17O", "quadrupole_coupling_size_MHz": 3.11, "highest_NQR_line_MHz": 0.904}, "O2": {"Vzz_1e21_V_per_m2": 9.1, "asymmetry": 0.45, "isotope": "17O", "quadrupole_coupling_size_MHz": 5.63, "highest_NQR_line_MHz": 1.63}, "O3": {"Vzz_1e21_V_per_m2": 9.0, "asymmetry": 0.5, "isotope": "17O", "quadrupole_coupling_size_MHz": 5.57, "highest_NQR_line_MHz": 1.6}, "O4": {"Vzz_1e21_V_per_m2": 4.3, "asymmetry": 0.53, "isotope": "17O", "quadrupole_coupling_size_MHz": 2.66, "highest_NQR_line_MHz": 0.761}}}, "ground_state": {"method": "r²SCAN+U", "program": "dft", "energy_above_hull_meV_per_atom": 81, "magnetic_order": "antiferromagnetic"}, "notes_on_the_results": {"notes": ["By Löwdin's projections, Mn1's d orbitals hold 5.24 electrons, and dxy + dx²−y² − (dxz + dyz)/2 − dz² is 0.00, with z along the axis of Vzz; Mn2's d orbitals hold 5.24 electrons, and dxy + dx²−y² − (dxz + dyz)/2 − dz² is −0.01, with z along the axis of Vzz; Mn3's d orbitals hold 5.05 electrons, and dxy + dx²−y² − (dxz + dyz)/2 − dz² is +0.20, with z along the axis of Vzz. These counts move charge from anions to cations, so they compare only between sites with like neighbours, and to about 0.03 electron. A positive imbalance makes Vzz more positive, but uneven p orbitals, which aren't counted, often outweigh it.", "The remaining notes are on the crystal's structure and ground state.", "Another structure of this formula, one built by analogy in space group R-3m, lies 45 meV per atom below the crystal.", "The electrons with a U may settle in several states, and this is the lowest that a search found in this cell."]}, "run_times": {"this_property": ["r²SCAN+U single point with electric field gradients (28 atoms, 256 k-points, spin-polarised): 90 s on 16 vCPUs (AMD EPYC).", "r²SCAN+U single point (28 atoms, 256 k-points, spin-polarised): 78 s on 16 vCPUs (AMD EPYC).", "Together these used 45 vCPU-minutes."]}}